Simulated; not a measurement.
{"formula": "Y2Pd3AgSi4", "space_group": "P-4m2", "property": "relaxed structure and formation energy", "method": {"name": "r²SCAN", "program": "dft", "known_error": "On alloys and other crystals with few anions or none in our tests, it missed measured formation enthalpies by 0.05 eV per atom and volumes by 1.5% on average. Its competing phases and elements may have used any of our builds. Put on one zero, their energies agreed within 0.13 meV per atom in nine of ten, but about one magnetic run in fifty ended in another state."}, "notes": ["A learned potential took the relaxation's first steps, and DFT finished it. No distortion of lower symmetry was looked for, except any that an order of spins or orbitals brings, so the crystal may be unstable against one.", "The hull is built from a list of measured and predicted phases of these elements, in the same method. Most of those were relaxed by a learned potential and then loosely by DFT, which in a few left the potential's cell as it was.", "In our tests the cohesive energies of 22 transition metals missed by 0.4 eV per atom on average, and a compound carries its elements' errors in proportion.", "The states at the Fermi level are averaged over about 0.1 eV.", "A label such as Pd1 counts that element's sites, in the structure's order.", "The formation energy is relative to hcp Y (ferromagnetic in r²SCAN, unlike the real metal; the moments lower that metal by about 40 meV per Y atom), fcc Pd (ferromagnetic in r²SCAN, unlike the real metal; the moments lower that metal by about 10 meV per Pd atom), fcc Ag and diamond Si.", "Our list of phases has no other structure of this formula, so none was compared."], "structure": {"cell": {"a": 4.157, "c": 10.073}, "sites": [["Y", "2g", 0, 0.5, 0.2542], ["Pd", "1a", 0, 0, 0], ["Pd", "2g", 0, 0.5, 0.6215], ["Ag", "1b", 0.5, 0.5, 0], ["Si", "1c", 0.5, 0.5, 0.5], ["Si", "1d", 0, 0, 0.5], ["Si", "2g", 0, 0.5, 0.8583]], "relaxed_in": "r²SCAN", "before_relaxation": {"source": "a guess, made by putting other elements into a known structure and scaling its cell", "space_group": "P-4m2", "cell": {"a": 4.246, "c": 9.818}, "sites": [["Y", "2g", 0, 0.5, 0.2501], ["Pd", "1a", 0, 0, 0], ["Pd", "2g", 0, 0.5, 0.62], ["Ag", "1b", 0.5, 0.5, 0], ["Si", "1c", 0.5, 0.5, 0.5], ["Si", "1d", 0, 0, 0.5], ["Si", "2g", 0, 0.5, 0.8702]]}}, "values": {"formation_energy_eV_per_atom": -0.78, "energy_above_hull_meV_per_atom": 66, "cohesive_energy_eV_per_atom": 4.99, "band_gap_eV": 0.0, "states_at_fermi_level_per_eV_per_atom": 0.33, "unenhanced_sommerfeld_coefficient_mJ_per_K2_per_mol_of_atoms": 0.79, "density_g_per_cm3": 6.84, "volume_Å3_per_atom": 17.4, "magnetic_order": "none", "dimensions_of_bonding": 3, "is_polar": false, "nearest_neighbours_Å": {"Pd–Si": 2.39, "Ag–Si": 2.52, "Y–Si": 3.15}, "neighbours": {"Y": "8 Si (4 at 3.15 and 4 at 3.23 Å), 6 Pd (4 at 3.19 and 2 at 3.30 Å) and 2 Ag at 3.30 Å", "Pd1": "4 Si at 2.52 Å, 4 Ag at 2.94 Å and 4 Y at 3.30 Å", "Pd2": "5 Si (1 at 2.39 and 4 at 2.41 Å) and 4 Y at 3.19 Å", "Ag": "4 Si at 2.52 Å, 4 Pd at 2.94 Å and 4 Y at 3.30 Å", "Si1 and Si2": "4 Pd at 2.41 Å, 4 Si at 2.94 Å and 4 Y at 3.23 Å", "Si3": "3 Pd (1 at 2.39 and 2 at 2.52 Å), 2 Ag at 2.52 Å and 4 Y at 3.15 Å"}, "shortest_distances_of_other_pairs_Å": {"Pd–Pd": 3.82}, "lowest_mixture_of_other_formulas": [{"formula": "YPd2Si2", "space_group": "I4/mmm", "share_of_atoms": 0.5, "formation_energy_eV_per_atom": -0.976, "structure_is_from": "the Materials Project"}, {"formula": "YPdSi2", "space_group": "Pnma", "share_of_atoms": 0.4, "formation_energy_eV_per_atom": -0.893, "structure_is_by_analogy": true}, {"formula": "Ag", "share_of_atoms": 0.1}], "energy_above_that_mixture_meV_per_atom": 66}, "notes_on_the_results": {"notes": ["No lower state came from starting with parallel spins."]}, "run_times": {"relaxation_and_ground_state": ["The learned potential PET-MAD, first guess at the structure, which DFT may not use (10 atoms): 14 s on 4 vCPUs (Intel Xeon).", "r²SCAN single point, 5 runs (10 atoms): from 11 s (196 k-points, light settings) to 21 s (486 k-points) on 4 vCPUs, summing to 85 s.", "r²SCAN relaxation (10 atoms, 256 k-points, 6 steps): 11 s on 16 vCPUs (AMD EPYC).", "r²SCAN single point with band energies (10 atoms, 256 k-points, bands at 126 k-points): 11 s on 16 vCPUs (AMD EPYC).", "Together these used 12 vCPU-minutes."]}}